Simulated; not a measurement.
{"formula": "CaPdIn4", "space_group": "Pmma", "property": "relaxed structure and formation energy", "method": {"name": "r²SCAN", "program": "dft", "known_error": "On alloys and other crystals with few anions or none in our tests, it missed measured formation enthalpies by 0.05 eV per atom and volumes by 1.5% on average. Its competing phases and elements may have used any of our builds. Put on one zero, their energies agreed within 0.13 meV per atom in nine of ten, but about one magnetic run in fifty ended in another state."}, "notes": ["A learned potential took the relaxation's first steps, and DFT finished it. No distortion of lower symmetry was looked for, except any that an order of spins or orbitals brings, so the crystal may be unstable against one.", "The hull is built from a list of measured and predicted phases of these elements, in the same method. Most of those were relaxed by a learned potential and then loosely by DFT, which in a few left the potential's cell as it was.", "In our tests the cohesive energies of 22 transition metals missed by 0.4 eV per atom on average, and a compound carries its elements' errors in proportion.", "The states at the Fermi level are averaged over about 0.1 eV.", "A label such as In1 counts that element's sites, in the structure's order.", "The formation energy is relative to fcc Ca, fcc Pd (ferromagnetic in r²SCAN, unlike the real metal; the moments lower that metal by about 10 meV per Pd atom) and tetragonal In."], "structure": {"cell": {"a": 8.537, "b": 4.358, "c": 7.639}, "sites": [["Ca", "2e", 0.25, 0, 0.3935], ["Pd", "2e", 0.25, 0, 0.794], ["In", "2a", 0, 0, 0], ["In", "2f", 0.25, 0.5, 0.069], ["In", "4j", 0.0621, 0.5, 0.6854]], "relaxed_in": "r²SCAN", "before_relaxation": {"source": "a calculated one from the Alexandria database", "space_group": "Pmma", "cell": {"a": 8.665, "b": 4.346, "c": 7.755}, "sites": [["Ca", "2e", 0.25, 0, 0.3973], ["Pd", "2e", 0.25, 0, 0.7946], ["In", "2a", 0, 0, 0], ["In", "2f", 0.25, 0.5, 0.0717], ["In", "4j", 0.06, 0.5, 0.6856]]}}, "values": {"formation_energy_eV_per_atom": -0.483, "energy_above_hull_meV_per_atom": 59, "cohesive_energy_eV_per_atom": 3.11, "band_gap_eV": 0.0, "states_at_fermi_level_per_eV_per_atom": 0.35, "unenhanced_sommerfeld_coefficient_mJ_per_K2_per_mol_of_atoms": 0.81, "density_g_per_cm3": 7.08, "volume_Å3_per_atom": 23.69, "magnetic_order": "none", "dimensions_of_bonding": 3, "is_polar": false, "nearest_neighbours_Å": {"Pd–In": 2.65, "Ca–Pd": 3.06}, "neighbours": {"Ca": "1 Pd at 3.06 Å and 12 In at 3.30 to 3.69 Å", "Pd": "8 In (2 at 2.65, 4 at 2.83 and 2 at 3.03 Å) and 1 Ca at 3.06 Å", "In1": "2 Pd at 2.65 Å (180° apart), 8 In (4 at 3.10 and 4 at 3.29 Å) and 2 Ca at 3.69 Å [cuboctahedron]", "In2": "2 Pd at 3.03 Å, 8 In (4 at 3.10, 2 at 3.26 and 2 at 3.34 Å) and 2 Ca at 3.30 Å [distorted cuboctahedron]", "In3": "2 Pd at 2.83 Å, 6 In at 3.03 to 3.34 Å and 4 Ca (2 at 3.49 and 2 at 3.51 Å)"}, "lowest_mixture_of_other_formulas": [{"formula": "CaIn2", "space_group": "P6_3/mmc", "share_of_atoms": 0.5, "formation_energy_eV_per_atom": -0.594, "structure_is_from": "the Materials Project"}, {"formula": "Pd3In7", "space_group": "Im-3m", "share_of_atoms": 0.333, "formation_energy_eV_per_atom": -0.458, "structure_is_from": "the Materials Project"}, {"formula": "Pd2In3", "space_group": "P-3m1", "share_of_atoms": 0.167, "formation_energy_eV_per_atom": -0.556, "structure_is_from": "the Materials Project"}], "energy_above_that_mixture_meV_per_atom": 59}, "notes_on_the_results": {"notes": ["Another structure of this formula, one from the Materials Project in space group Cmcm, lies 48 meV per atom below the crystal. That structure has a formation energy of −0.531 eV per atom and 23.7 Å³ per atom, and is listed with 12 atoms in its primitive cell. On its own mesh of k-points, that structure's gap is zero in r²SCAN. The Materials Project or the COD lists a sample in that space group.", "No moments survive from a start with parallel spins."]}, "run_times": {"relaxation_and_ground_state": ["The learned potential PET-MAD, first guess at the structure, which DFT may not use (12 atoms): 11 s on 4 vCPUs (AMD EPYC).", "r²SCAN single point, 3 runs (12 atoms): from 16 s (108 k-points, light settings) to 26 s (32 k-points, spin-polarised) on 4 vCPUs (Intel Xeon), summing to 67 s.", "r²SCAN single point (12 atoms, 320 k-points): 18 s on 16 vCPUs (Intel Xeon).", "r²SCAN relaxation, 2 runs (12 atoms): 14 s (144 k-points, 5 steps) and 19 s (320 k-points, 6 steps) on 16 vCPUs.", "r²SCAN single point with band energies (12 atoms, 168 k-points, bands at 170 k-points): 16 s on 16 vCPUs (Intel Xeon).", "Together these used 23 vCPU-minutes."]}}